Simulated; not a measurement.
{"formula": "TiAl3", "space_group": "Pm-3m", "property": "electron–phonon coupling and superconductivity", "method": {"name": "Harmonic phonons and their coupling to the electrons by linear response in r²SCAN, without spin–orbit coupling, and then the isotropic Eliashberg equations, with an assumed μ* of 0.13, the conventional value (arXiv:cond-mat/9604124), which we take at the phonons' root mean square energy", "program": "dft", "known_error": "In our tests on 39 superconductors it gave 0.3 to 5.5 times the measured transition temperature, and typically 1.3 times, on 20 its λ was typically 1.5 times the value inferred from experiment, and a few metals that hardly superconduct, or don't, got transitions of up to 12 K."}, "notes": ["The mesh of phonons stands for a supercell 14 Å wide. The electrons' smearing of 0.4 eV, with which the phonons were calculated, can hide a weak charge-density wave.", "The anisotropic transition temperature is from equations that let the gap vary over the Fermi surface, and follow the density of states away from the Fermi level.", "A transition temperature of zero means that none was found down to 0.1 K."], "caution": "The crystal's structure or ground state is in some doubt; see the notes after the results.", "values": {"electron_phonon_coupling_lambda": 0.33, "lambda_by_the_element_that_moves": {"Ti": 0.12, "Al": 0.21}, "three_lowest_branches_share_of_lambda_percent": 41, "most_strongly_coupled_share_of_the_zone_that_gives_half_of_lambda_percent": 40, "superconducting_temperature_K": 0.0, "superconducting_temperature_at_other_mu_star_K": {"0.10": 0.33, "0.16": 0}, "superconducting_temperature_anisotropic_K": 0.19, "sommerfeld_coefficient_with_phonon_enhancement_mJ_per_K2_per_mol_of_formula_units": 6.5, "states_of_both_spins_at_fermi_level_per_eV_per_atom": 0.52, "plasma_energy_eV": 6.0, "root_mean_square_fermi_speed_1e6_m_per_s": 0.64, "coupling_weighted_logarithmic_mean_phonon_energy_meV": 29, "coupling_weighted_root_mean_square_phonon_energy_meV": 31, "lambda_times_mean_square_phonon_energy_meV2": 320, "phonon_energy_below_which_half_of_lambda_lies_meV": 30, "highest_phonon_energy_meV": 46}, "structure": {"cell": {"a": 3.956}, "sites": [["Ti", "1a", 0, 0, 0], ["Al", "3c", 0, 0.5, 0.5]], "relaxed_in": "r²SCAN", "starting_structure": "a calculated one from the Materials Cloud three-dimensional crystals database, as copied in the data set Massive Atomic Diversity"}, "ground_state": {"method": "r²SCAN", "program": "dft", "energy_above_hull_meV_per_atom": 33, "magnetic_order": "none"}, "notes_on_the_results": {"notes": ["With an eighth of the points on the mesh for the Fermi surface, λ comes out within 1%. The full mesh's density of states is within 3% of the converged one. The phonons' own mesh wasn't refined.", "The remaining notes are on the crystal's structure and ground state.", "The crystal lies 33 meV per atom above another structure of this formula, in space group I4/mmm."]}, "run_times": {"this_property": ["r²SCAN single point (4 atoms, 128 k-points): 4 s on 4 vCPUs (AMD EPYC).", "r²SCAN relaxation, 2 runs (4 atoms, 2 steps): 5 s (686 k-points) and 8 s (3,456 k-points) on 4 vCPUs (AMD EPYC).", "r²SCAN DFPT electron–phonon coupling with its ground state, Boltzmann resistivity and Eliashberg equations (4 atoms, 864 k-points, 32-point q-mesh, 23,328-point fine k- and q-mesh): 9.6 min on 16 vCPUs (AMD EPYC).", "Together these used 2.6 vCPU-hours."]}}